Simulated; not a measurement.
{"formula": "Ti4V2Si3C3", "space_group": "C2/c", "property": "Bader charges", "method": {"name": "r²SCAN, with Bader's analysis of the density", "program": "our DFT code", "known_error": "In our tests on over 100 crystals, our DFT code's and VASP's mean charges of an element differed by 0.01 e in the median, and by about 0.3 e at most, in perchlorates, where our DFT code's match a calculation with all the electrons."}, "notes": ["A Bader charge is not an oxidation state: in a salt it's usually smaller, and in an alloy it also counts how the atoms share the space.", "Our own script averages the atoms' charges, and gives any maximum of the density on a bond between two like atoms of a non-metal or metalloid to those atoms.", "Electrons between the atoms, as in an electride, count as an atom's unless the density has a maximum there."], "values": {"mean_charges_e": {"Ti": 1.53, "V": 1.26, "Si": -0.99, "C": -1.89}, "mean_basin_volumes_Å3": {"Ti": 9.0, "V": 9.0, "Si": 19.1, "C": 11.8}}, "structure": {"cell": {"a": 8.99, "b": 5.192, "c": 12.924, "beta": 103.46}, "sites": [["Ti", "8f", 0.1155, 0.0813, 0.0962], ["Ti", "8f", 0.2168, 0.0844, 0.4038], ["V", "8f", 0.0562, 0.4152, 0.9147], ["Si", "4e", 0, 0.8762, 0.25], ["Si", "8f", 0.1461, 0.4384, 0.2496], ["C", "4c", 0.25, 0.25, 0], ["C", "8f", 0.0825, 0.2525, 0.5]], "relaxed_in": "r²SCAN", "starting_structure": "a calculated one from the Open Quantum Materials Database"}, "ground_state": {"method": "r²SCAN", "program": "our DFT code", "energy_above_hull_meV_per_atom": 45, "magnetic_order": "none"}, "run_times": {"this_property": ["Our DFT code, r²SCAN single point with Bader charges (24 atoms, 300 k-points): 42 s on 16 vCPUs (Intel Xeon)."]}}